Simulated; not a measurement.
{"formula": "WCoNi", "space_group": "Imm2", "property": "magnetic ground state among collinear orders", "method": {"name": "r²SCAN", "program": "dft", "known_error": "On metals of V to Ni other than oxides and halides in our tests, it told rightly whether a magnet has a net moment or is an antiferromagnet in 82 of 96, made strong magnets' net moments 14% too large on average, and gave moments to 13 of 22 that have no magnetic order. Its competing phases and elements may have used any of our builds. Put on one zero, their energies agreed within 0.13 meV per atom in nine of ten, but about one magnetic run in fifty ended in another state."}, "notes": ["The moments are spins alone, and a site's is that within a sphere whose radius is about 0.4 of its atom's shortest bond.", "The values with spin–orbit coupling rest on a further run, with no atom moved and the spins started along c. All the others leave it out.", "r²SCAN puts the magnetic metals Cr, Fe and Co too low in energy beside many of their compounds, so one that has been made can seem unstable, most of all where that element is among its competing phases.", "Plain r²SCAN's moments in the antiferromagnetic metals that we tested were about right where the measured ones are large, but 1 to 2 μB too high where those are about 2 μB or less. Plain r²SCAN also gives moments, small or large, to many metals that have no magnetic order."], "caution": "Some of these results are doubtful; see the notes after them.", "values": {"magnetic_order": "antiferromagnetic", "kind_of_order_is_decided_in_this_method": true, "net_moment_μB_per_formula_unit": 0.0, "site_moments_μB": {"W": [0.08, -0.08], "Co": [1.29, -1.29], "Ni": [0.21, -0.21]}, "with_spin_orbit": {"sizes_of_spin_moments_μB": {"Co": 1.28, "Ni": 0.21}}, "without_it_on_the_same_k_points": {"sizes_of_spin_moments_μB": {"Co": 1.29, "Ni": 0.22}}, "list_of_orders": [{"order": "the ground state's order (spins opposed in all of the Co–Co pairs at 3.07 Å and half at 4.46 Å)", "energy_meV_per_magnetic_atom": -24}, {"order": "spins opposed in half of the Co–Co pairs at 3.07 Å and half at 4.46 Å", "energy_meV_per_magnetic_atom": -10.2}, {"order": "spins opposed in half of the Co–Co pairs at 3.07 Å and 3/4 at 4.46 Å", "energy_meV_per_magnetic_atom": -8.2}, {"order": "spins opposed in half of the Co–Co pairs at 3.07 Å and 1/4 at 4.46 Å", "energy_meV_per_magnetic_atom": -5.3}, {"order": "parallel spins", "energy_meV_per_magnetic_atom": 0}]}, "structure": {"cell": {"a": 2.987, "b": 3.156, "c": 7.803}, "sites": [["W", "2a", 0, 0, 0], ["Co", "2a", 0, 0, 0.3306], ["Ni", "2a", 0, 0, 0.6691]], "relaxed_in": "r²SCAN", "starting_structure": "a calculated one from the Alexandria database"}, "ground_state": {"method": "r²SCAN", "program": "dft", "energy_above_hull_meV_per_atom": 99}, "notes_on_the_results": {"notes": ["By their coarse meshes of k-points, the list's energies can be several meV off.", "The crystal's relaxation moved far from the starting structure.", "Spins are opposed in all of the Co–Co pairs at 2.99 Å and in all at 3.16 Å. The spins form alternating (110) layers, 2.2 Å apart.", "This is the lowest state found from 11 collinear starts. The list's distances and energies, per Co, are from rougher runs with fewer k-points, on the structure relaxed from parallel spins. With the two compared states relaxed and with the full k-points, this state lies 25 meV per Co below parallel spins. The list leaves out further states, from −4.1 up."]}}